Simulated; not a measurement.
{"formula": "K2Zr(OH)6", "space_group": "R-3", "property": "effective masses", "method": {"name": "r²SCAN without spin–orbit coupling or phonons, as the bare bands' conductivity masses, averaged over each edge's carriers at 300 K", "program": "The DFT code and BoltzTraP2 26.3.1"}, "notes": ["A carrier's mass is the harmonic mean over directions.", "The distance to the next band is the least at one k-point, among the states within 0.1 eV of the edge.", "Coordinates of k are in the reciprocal axes of the conventional cell.", "The remaining notes are on the crystal's structure and ground state.", "The gap in r²SCAN is typically 20 to 30% too narrow, by our tests."], "caution": "Some of these results are doubtful; see the notes after them.", "values": {"electron_mass_mₑ": 4.5, "electron_masses_by_direction_mₑ": {"in the ab plane": 6.0, "along c": 3.0}, "electron_density_of_states_mass_mₑ": 7.0, "effective_density_of_conduction_states_at_300_K_per_cm3": 4.6e+20, "conduction_bottom_at": "Γ", "distance_to_the_next_conduction_band_eV": 0.0, "hole_mass_mₑ": 8.2, "hole_masses_by_direction_mₑ": {"in the ab plane": 11, "along c": 5.6}, "hole_density_of_states_mass_mₑ": 17, "effective_density_of_valence_states_at_300_K_per_cm3": 1.8e+21, "valence_top_at": "zone-boundary point k = (0.5, 0, 0.5)", "distance_to_the_next_valence_band_eV": 0.01}, "structure": {"cell": {"a": 6.626, "c": 12.612}, "sites": [["K", "6c", 0, 0, 0.289], ["Zr", "3a", 0, 0, 0], ["O", "18f", 0.0365, 0.4705, 0.762], ["H", "18f", 0.0094, 0.4419, 0.1907]], "relaxed_in": "r²SCAN", "starting_structure": "a calculated one from the Open Quantum Materials Database"}, "ground_state": {"method": "r²SCAN", "program": "dft", "energy_above_hull_meV_per_atom": 5, "magnetic_order": "none"}, "notes_on_the_results": {"notes": ["Two bands meet at the conduction bottom, to within 5 meV."], "on_the_method": {"known_error": "We have no test on bands as narrow as its electrons' and holes', whose masses depend strongly on the functional, and whose real carriers often hop as small polarons."}}, "run_times": {"this_property": ["r²SCAN single point with band energies (15 atoms, 4×4×4 k-mesh, bands at 70 k-points): 15 s on 4 vCPUs (Intel Xeon).", "r²SCAN single point with band energies, 4 runs (15 atoms, 4×4×4 k-mesh): from 7 s (bands at 298 k-points) to 12 s (bands at 320 k-points) on 16 vCPUs (Intel Xeon), summing to 37 s.", "BoltzTraP2, band interpolation and Boltzmann transport (15 atoms, 12 bands, 477 irreducible k-points): 9 s on 4 vCPUs (AMD EPYC).", "Together these used 11 vCPU-minutes."]}}